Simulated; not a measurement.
{"material": "amorphous SiO₂/largely crystalline HfO₂ with an oxide layer of 75% Lu and 25% Al", "family": "dipole layers between amorphous silica and largely crystalline hafnia", "design": {"dopant": "Al", "codopant": "Lu", "share": 75}, "added_cations_1e14_per_cm2": {"Al": 1.81, "Lu": 5.44}, "method": "Learned potentials made this structure. NEP89 quenched the two films, and PET-MAD relaxed them, and then, with every mass set to 25 u, melted the middle of the stack at 5000 K, held it at 3200 K for 4.5 ps, cooled it to 1400 K in 9 ps and then to 100 K, and relaxed it. r²SCAN at 500 eV (PAW, Γ point, dipole correction) then relaxed it for up to 12 steps, towards 0.12 eV/Å. Atoms tagged 0 stayed where the potentials put them, and those tagged 2 moved as one body. The undoped stacks' and crystalline oxides' values were calculated beforehand in the DFT code, with the same PAW files. A threshold shift is the vacuum step of a blank, which is the same stack with a layer of HfO₂, less this stack's.", "check_against_measurements": "This method missed its check: for six elements, differences between mean shifts were 0.32 V off, where 0.25 was allowed and predicting no change gives 0.44. That supports a large change's direction, and not its size. The other quantities are unchecked. Measured with Al alone, in other stacks: +40 mV for each 10¹⁴/cm² (Suarez-Segovia et al., IEEE Electron Device Letters), and +0.12 V for 0.56 nm of its oxide (Zheng et al., IEEE Transactions on Electron Devices, 2022). No measured shift was compared for Lu.", "limits": "There is no silicon channel, gate metal or fixed charge, and the layer was put at the interface by hand. The potentials have no explicit long-range electrostatics. PET-MAD's energies favour large dipoles more than r²SCAN's do, so it probably exaggerates differences between layers. The slab's free faces can set its gap. The melt's height is fixed by an assumed volume for each oxide, which the added thickness mostly repeats.", "note": "This is one small glass. Its step scatters from glass to glass by 0.6 to 1.2 V, depending on the layer, so only the mean of many is a prediction. A state's shares are as the DFT code divides it among the atoms, and another division would give other shares.", "zero_of_the_shifts": "The blank only adds HfO₂ to HfO₂, which should shift nothing, yet its vacuum step lies 0.26 ± 0.05 V from that of the stack with no layer, for an unknown cause. So the zero of these shifts is unsure by about that much, and those from the blank were mostly more negative than the measured ones. This layer's mean shift is negative from the blank and positive from the stack with no layer, so the calculation doesn't show which way it moves a threshold.", "threshold_shift_of_all_cells_V": {"mean": -0.116, "standard_error": 0.075, "cells": 128, "mean_from_the_stack_with_no_layer": 0.149}, "r2SCAN": {"vacuum_step_hafnia_less_silica_eV": -1.713, "slab_gap_eV": 4.136, "highest_filled_state_shares": {"O": 0.93, "Si": 0.0, "Hf": 0.04, "Lu": 0.02, "Al": 0.02}, "lowest_empty_state_shares": {"O": 0.4, "Si": 0.0, "Hf": 0.6, "Lu": 0.0, "Al": 0.0}, "threshold_shift_V": 0.697, "largest_force_left_eV_per_angstrom": 0.097, "dopants": {"Al": {"effective_coordination_number": 4.9, "oxygen_bond_angstrom": 1.843, "share_of_its_oxygens_on_Si": 0.33, "share_of_its_oxygens_on_Hf": 0.78}, "Lu": {"effective_coordination_number": 5.03, "oxygen_bond_angstrom": 2.203, "share_of_its_oxygens_on_Si": 0.32, "share_of_its_oxygens_on_Hf": 0.64}}, "Si_O_Si_bridges": 43, "oxygens_on_one_Si": 10, "O_O_bonds": 0}, "structure_from_the_learned_potentials": {"cell_angstrom": [10.5, 10.5, 29.0], "elements": "O Si O O O Si Si Si Si O O Si O O O O Si O O O O O O Si O Si O O O O O Si O O O O Si O O Si O O Si O Si Si O O O Si Si Si Si O Si Si O Si O O O Si Si O O O O O O O O O O Hf O O O Hf Hf Hf O O O Hf O O O O Hf Hf Hf Hf O Hf Hf O O O O O Hf Hf O O O Hf Hf Hf O O O O O O O Hf O O O O O O O Hf O O Hf Hf Hf O O Hf O O O O Hf O O O O O O Hf O O O O O O O Lu Lu O Al Lu Lu Lu Al O O O O Lu", "tags": "10011101111111000001100011010111011110101011100001010001110100000111000122221112212121111111212211222121222122221112111221121212211122112211221211111111111111111111", "positions_angstrom": [[8.473, 1.496, 12.069], [4.524, 10.298, 5.821], [1.972, 4.996, 6.367], [3.205, 10.452, 9.784], [2.486, 3.863, 12.31], [3.861, 3.038, 12.016], [3.104, 3.962, 6.937], [10.173, 6.574, 13.374], [5.773, 9.092, 11.143], [0.737, 8.252, 10.396], [8.663, 6.998, 13.229], [0.582, 8.955, 11.834], [1.785, 10.005, 12.017], [9.251, 3.759, 10.926], [4.598, 0.019, 7.459], [3.506, 0.895, 5.158], [0.924, 6.164, 6.832], [7.426, 4.479, 6.214], [9.435, 8.549, 8.531], [0.335, 5.302, 12.617], [6.981, 10.046, 11.59], [1.912, 10.171, 6.762], [0.801, 6.593, 8.401], [9.848, 1.529, 6.165], [0.748, 7.823, 13.003], [1.898, 2.813, 18.954], [3.828, 8.836, 5.597], [9.629, 9.648, 11.964], [4.62, 3.964, 6.27], [0.099, 2.706, 12.849], [4.846, 5.985, 9.993], [10.32, 7.444, 9.345], [3.237, 8.404, 8.115], [8.146, 3.673, 13.418], [5.359, 5.49, 12.574], [1.378, 3.925, 14.717], [3.198, 10.489, 11.406], [7.57, 10.186, 7.414], [1.921, 1.368, 19.658], [2.565, 8.672, 6.641], [9.325, 9.658, 15.308], [9.697, 3.078, 6.572], [9.064, 2.969, 12.335], [6.292, 7.634, 11.474], [5.916, 6.089, 11.233], [2.15, 1.126, 6.041], [9.974, 0.565, 7.478], [9.91, 5.659, 6.448], [6.497, 2.114, 6.801], [4.69, 4.524, 9.325], [7.138, 0.727, 6.231], [8.472, 0.094, 11.33], [8.919, 4.444, 6.92], [8.658, 4.427, 8.538], [4.135, 9.626, 8.744], [8.627, 4.961, 10.061], [5.458, 9.181, 9.551], [1.09, 3.955, 13.12], [6.092, 4.233, 8.416], [4.402, 9.51, 11.936], [2.488, 2.455, 6.937], [8.942, 10.105, 8.296], [6.124, 3.7, 6.873], [1.508, 7.546, 6.158], [8.492, 1.073, 5.386], [7.192, 5.25, 10.703], [8.727, 0.259, 9.749], [9.402, 6.39, 10.14], [3.309, 4.565, 8.402], [6.03, 0.002, 5.285], [0.724, 1.404, 5.308], [4.516, 3.462, 10.575], [3.649, 2.767, 22.024], [5.399, 3.884, 22.306], [0.152, 5.294, 21.824], [5.392, 5.255, 23.774], [8.769, 6.695, 20.193], [7.24, 0.442, 19.561], [7.188, 5.367, 19.721], [7.152, 1.301, 23.415], [7.15, 0.044, 21.833], [9.297, 1.364, 19.315], [1.898, 0.005, 23.787], [5.559, 2.925, 17.786], [7.147, 8.018, 22.016], [1.776, 1.701, 15.68], [2.035, 9.378, 20.158], [0.103, 8.087, 19.092], [2.081, 8.265, 18.216], [3.872, 0.163, 19.75], [0.212, 6.207, 19.926], [0.611, 0.025, 15.819], [3.638, 5.295, 21.824], [9.057, 3.248, 18.201], [8.903, 3.883, 22.308], [8.896, 5.258, 23.775], [9.691, 1.614, 16.17], [5.428, 4.259, 20.202], [8.905, 0.005, 23.785], [5.4, 0.006, 23.788], [5.397, 9.136, 22.315], [3.589, 5.051, 19.671], [3.646, 0.043, 21.831], [9.652, 4.202, 16.307], [0.152, 2.768, 22.026], [3.643, 6.546, 23.409], [1.9, 3.885, 22.312], [0.165, 10.382, 19.655], [0.151, 0.045, 21.827], [0.146, 8.019, 22.019], [5.403, 2.448, 23.835], [1.892, 7.698, 23.839], [8.766, 3.967, 20.138], [2.301, 6.654, 19.543], [7.531, 9.77, 17.969], [3.651, 1.298, 23.415], [8.846, 7.213, 16.814], [6.734, 7.016, 18.724], [0.792, 10.003, 17.72], [1.902, 2.448, 23.842], [5.397, 7.695, 23.837], [3.468, 5.523, 15.122], [7.234, 4.263, 18.044], [7.144, 6.548, 23.404], [0.078, 6.406, 14.922], [7.142, 5.294, 21.82], [4.905, 6.16, 16.314], [8.898, 9.136, 22.311], [0.152, 1.297, 23.415], [0.747, 2.952, 17.858], [10.143, 5.291, 18.355], [8.406, 8.007, 18.599], [7.154, 2.769, 22.021], [8.893, 7.698, 23.836], [6.499, 6.364, 15.181], [1.764, 4.029, 20.116], [1.895, 9.136, 22.312], [3.645, 8.019, 22.025], [5.368, 1.506, 19.376], [4.595, 5.567, 18.15], [1.896, 5.256, 23.786], [8.901, 2.448, 23.842], [8.8, 9.51, 20.18], [0.145, 6.55, 23.409], [5.503, 9.58, 20.202], [6.342, 9.557, 15.355], [5.36, 4.022, 16.033], [3.378, 3.281, 18.398], [4.69, 3.058, 13.428], [3.437, 1.479, 11.897], [3.533, 9.792, 18.024], [6.375, 4.497, 14.043], [7.8, 0.446, 16.148], [4.763, 1.573, 16.448], [0.402, 2.947, 15.956], [2.135, 7.246, 15.046], [7.882, 7.972, 14.968], [3.496, 3.176, 15.226], [10.146, 5.955, 16.633], [2.21, 9.449, 15.177], [1.243, 6.967, 16.944], [3.772, 7.816, 16.492], [7.343, 1.852, 17.806], [4.282, 9.957, 16.01]]}, "structure_after_r2SCAN": {"cell_angstrom": [10.5, 10.5, 29.0], "elements": "O Si O O O Si Si Si Si O O Si O O O O Si O O O O O O Si O Si O O O O O Si O O O O Si O O Si O O Si O Si Si O O O Si Si Si Si O Si Si O Si O O O Si Si O O O O O O O O O O Hf O O O Hf Hf Hf O O O Hf O O O O Hf Hf Hf Hf O Hf Hf O O O O O Hf Hf O O O Hf Hf Hf O O O O O O O Hf O O O O O O O Hf O O Hf Hf Hf O O Hf O O O O Hf O O O O O O Hf O O O O O O O Lu Lu O Al Lu Lu Lu Al O O O O Lu", "tags": "10011101111111000001100011010111011110101011100001010001110100000111000122221112212121111111212211222121222122221112111221121212211122112211221211111111111111111111", "positions_angstrom": [[8.586, 1.55, 12.069], [4.524, 10.298, 5.821], [1.972, 4.996, 6.367], [3.235, 10.499, 9.773], [2.547, 3.957, 12.231], [3.93, 3.123, 12.028], [3.104, 3.962, 6.937], [10.362, 6.695, 13.462], [5.827, 9.163, 11.122], [0.766, 8.286, 10.392], [8.848, 7.111, 13.359], [0.651, 9.025, 11.817], [1.832, 10.106, 11.979], [9.305, 3.822, 10.942], [4.598, 0.019, 7.459], [3.506, 0.895, 5.158], [0.924, 6.164, 6.832], [7.426, 4.479, 6.214], [9.435, 8.549, 8.531], [0.427, 5.399, 12.68], [7.031, 10.121, 11.584], [1.912, 10.171, 6.762], [0.801, 6.593, 8.401], [9.848, 1.529, 6.165], [0.902, 7.935, 13.01], [2.269, 3.068, 19.028], [3.828, 8.836, 5.597], [9.686, 9.69, 11.97], [4.62, 3.964, 6.27], [0.188, 2.812, 12.887], [4.868, 6.035, 9.949], [10.341, 7.467, 9.349], [3.237, 8.404, 8.115], [8.219, 3.723, 13.436], [5.381, 5.605, 12.548], [1.598, 4.016, 14.703], [3.258, 10.579, 11.392], [7.57, 10.186, 7.414], [2.313, 1.618, 19.726], [2.565, 8.672, 6.641], [9.603, 9.844, 15.433], [9.697, 3.078, 6.572], [9.154, 3.032, 12.35], [6.345, 7.696, 11.431], [5.939, 6.16, 11.181], [2.15, 1.126, 6.041], [9.974, 0.565, 7.478], [9.91, 5.659, 6.448], [6.497, 2.114, 6.801], [4.702, 4.555, 9.314], [7.138, 0.727, 6.231], [8.534, 0.147, 11.33], [8.919, 4.444, 6.92], [8.658, 4.427, 8.538], [4.135, 9.626, 8.744], [8.65, 4.991, 10.054], [5.474, 9.21, 9.538], [1.208, 4.049, 13.129], [6.092, 4.233, 8.416], [4.464, 9.597, 11.923], [2.488, 2.455, 6.937], [8.942, 10.105, 8.296], [6.124, 3.7, 6.873], [1.508, 7.546, 6.158], [8.492, 1.073, 5.386], [7.21, 5.285, 10.695], [8.759, 0.279, 9.744], [9.419, 6.419, 10.142], [3.309, 4.565, 8.402], [6.03, 0.002, 5.285], [0.724, 1.404, 5.308], [4.595, 3.518, 10.587], [4.039, 3.041, 22.127], [5.789, 4.158, 22.408], [0.542, 5.568, 21.926], [5.782, 5.529, 23.877], [9.158, 6.93, 20.304], [7.59, 0.69, 19.662], [7.559, 5.605, 19.822], [7.542, 1.575, 23.518], [7.54, 0.318, 21.936], [9.662, 1.614, 19.416], [2.288, 0.279, 23.89], [5.9, 3.146, 17.844], [7.536, 8.292, 22.118], [2.081, 1.882, 15.816], [2.402, 9.629, 20.259], [0.471, 8.302, 19.19], [2.406, 8.482, 18.286], [4.234, 0.38, 19.838], [0.576, 6.422, 20.008], [0.892, 0.216, 15.919], [4.027, 5.569, 21.926], [9.399, 3.475, 18.302], [9.292, 4.157, 22.411], [9.286, 5.532, 23.878], [9.996, 1.813, 16.27], [5.799, 4.524, 20.323], [9.294, 0.279, 23.888], [5.789, 0.28, 23.891], [5.786, 9.41, 22.418], [3.974, 5.304, 19.75], [4.036, 0.317, 21.934], [9.974, 4.401, 16.409], [0.541, 3.042, 22.129], [4.032, 6.82, 23.512], [2.29, 4.159, 22.414], [0.538, 10.644, 19.756], [0.541, 0.32, 21.93], [0.535, 8.294, 22.122], [5.793, 2.722, 23.937], [2.282, 7.972, 23.941], [9.156, 4.221, 20.243], [2.677, 6.883, 19.589], [7.89, 10.003, 18.09], [4.04, 1.572, 23.518], [9.13, 7.4, 16.932], [7.088, 7.292, 18.916], [1.124, 10.232, 17.819], [2.292, 2.722, 23.945], [5.787, 7.97, 23.94], [3.654, 5.653, 15.258], [7.58, 4.49, 18.147], [7.534, 6.822, 23.507], [0.345, 6.565, 14.997], [7.532, 5.568, 21.922], [5.144, 6.322, 16.364], [9.287, 9.41, 22.414], [0.541, 1.571, 23.518], [1.103, 3.194, 17.944], [10.475, 5.514, 18.446], [8.767, 8.247, 18.728], [7.543, 3.043, 22.124], [9.282, 7.972, 23.938], [6.685, 6.568, 15.18], [2.149, 4.268, 20.203], [2.285, 9.41, 22.415], [4.035, 8.293, 22.127], [5.702, 1.749, 19.456], [5.022, 5.77, 18.235], [2.286, 5.53, 23.888], [9.29, 2.722, 23.944], [9.18, 9.762, 20.285], [0.535, 6.824, 23.511], [5.888, 9.842, 20.305], [6.633, 9.735, 15.482], [5.655, 4.203, 16.058], [3.736, 3.547, 18.448], [4.76, 3.19, 13.445], [3.517, 1.56, 11.907], [3.9, 9.972, 18.123], [6.503, 4.699, 14.006], [8.082, 0.651, 16.25], [5.106, 1.754, 16.541], [0.697, 3.132, 16.044], [2.379, 7.435, 15.104], [8.145, 8.134, 15.098], [3.73, 3.341, 15.327], [10.444, 6.159, 16.73], [2.473, 9.633, 15.259], [1.523, 7.196, 17.015], [4.052, 8.0, 16.544], [7.684, 2.075, 17.908], [4.582, 10.148, 16.091]]}, "run_times": ["melt and quench of 2 cells with the learned potential PET-MAD, 64 runs (164 atoms): 2,341 to 5,345 s each on 4 vCPUs (AMD EPYC, Intel Xeon).", "r²SCAN relaxation, 128 runs (164 atoms): 129 to 1,800 s each on 16 vCPUs (AMD EPYC, Intel Xeon).", "HSE06 single point, 4 runs (164 atoms): 453 to 1,175 s each on 16 vCPUs (AMD EPYC, Intel Xeon)."]}